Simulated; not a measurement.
{"formula": "Ru2Al3", "space_group": "I4/mmm", "property": "barrier to an atom's migration", "of": {"atom": "Al", "mechanism": "vacancy", "path": "the easiest"}, "method": {"name": "r²SCAN in a supercell, on paths from nudged elastic bands in the learned potential PET-MAD", "program": "The DFT code, with UPET 0.3.1 and ASE 3.30 for the paths", "known_error": "For vacancies in eight pure metals in our tests, plain r²SCAN missed measured barriers by 0.12 eV on average."}, "notes": ["The barrier is the least energy, above the lowest form of one isolated vacancy, at which the hops that were found join into an endless path. The energy to make the vacancy, its binding to other defects, and zero-point motion are left out.", "The supercell has 45 atoms and repeats every 9.2 Å, with the crystal's lattice held. The vacancy is neutral, since the crystal is a metal.", "The potential's own values and the size corrections come from structures that the learned potential PET-MAD relaxed and DFT didn't. The potential was trained on r²SCAN.", "Only hops between Al's own sites were tried, though in an alloy a path through another element's may be lower.", "Each energy has its own size correction, for the strain between the defect and its periodic copies, which the potential finds in a cell of 270 atoms.", "An element's sites are numbered in the order in which the structure lists them.", "Fixed settings of the search for hops, unless a run says otherwise: BFGS relaxes the defect's forms to 0.015 eV/Å or for 150 steps, whichever comes first. A band starts with 5 to 9 images between its ends, and has springs of 1 eV/Å² and the improved tangent. FIRE moves it to 0.3 eV/Å or for 25 steps, and then, with its top image climbing and looser limits for the others, to 0.04 eV/Å or for 80 steps. A band that passes a resting place is split there. A top image that hasn't settled is then moved on its own, by BFGS. A hop is given up if its ends relax to other places, if over 0.12 eV/Å is left on its top image, or if an atom jumps over 2.2 Å between images. In a larger cell BFGS relaxes each form and saddle to 0.01 eV/Å or for 110 steps, with a saddle kept from moving along its band. Any band still running 120 minutes into the search is stopped, and so is any relaxation at 180 minutes.", "Fixed settings of DFT's correction of a hop: it takes up to 10 quasi-Newton steps, which start from the potential's force constants and move no atom over 0.2 Å. They end once the next is predicted to change the energy by under 0.02 eV, or 0.06 after the last that is allowed, and that change is added. A saddle whose first forces reach 0.15 eV/Å (rms) is also tested by a step off it, if any step is left."], "caution": "Some of these results are doubtful; see the notes after them.", "values": {"barrier_eV": 0.92, "path_crosses_the_crystal": "in the ab plane", "hops_calculated_in_DFT": [{"between": "Al2 and Al2", "length_Å": 2.7, "saddle_above_the_lowest_form_eV": 0.92}], "neighbours_of_the_moving_atom": {"at_the_limiting_saddle": "2 Ru at 2.46 Å and 4 Al at 2.58 Å", "nearest_other_atom_there": "Ru at 3.08 Å", "nearest_Ru_there_had_they_not_moved": "2.33 Å", "nearest_Ru_when_it_is_on_its_lattice_site": "5 at 2.51 to 2.86 Å"}, "size_correction_in_the_barrier_eV": -0.01, "by_the_learned_potential_alone": {"barrier_eV": 0.86, "energies_along_the_limiting_hop_without_size_correction_eV": [0.0, 0.27, 0.7, 0.87, 0.71, 0.28, 0.0], "limiting_hop_bows_by_Å": 0.0}}, "structure": {"cell": {"a": 3.076, "c": 14.285}, "sites": [["Ru", "4e", 0, 0, 0.3942], ["Al", "2a", 0, 0, 0], ["Al", "4e", 0, 0, 0.1938]], "relaxed_in": "r²SCAN", "starting_structure": "a calculated one from the Materials Project"}, "ground_state": {"method": "r²SCAN", "program": "dft", "energy_above_hull_meV_per_atom": 0, "magnetic_order": "none"}, "notes_on_the_results": {"notes": ["As the potential relaxes it, without DFT, the vacancy is lowest at Al2. It is 1.31 eV higher at Al1.", "On the potential's vacancy and saddle, r²SCAN found forces of 0.14 eV/Å (rms). Relaxing them in r²SCAN moved atoms by up to 0.07 Å. That took 1 step for the vacancy and 1 step for the saddle.", "Joining hops into one network in all three directions takes 2.28 eV, by a calculation that rests partly on structures which only the potential relaxed.", "In the supercell the potential has 0.87 eV for the saddle that limits its own easiest path, and on the same structures, with no atom moved, a second potential, PET-OMat, has 0.83 eV.", "The search follows a limited number of forms and hops, and can miss a lower path. Of 4 candidate hops, 3 were followed to a saddle."]}, "run_times": {"this_property": ["The learned potential PET-MAD, relaxations and nudged elastic bands for a vacancy's hops (44 atoms, at least 3 paths, minima and saddles relaxed again with 269 atoms): 75 s on 16 vCPUs (Intel Xeon).", "The learned potential PET-MAD, finite-difference Hessian to precondition DFT's steps, 2 runs (44 atoms): 27 to 30 s each on 4 vCPUs (AMD EPYC).", "r²SCAN single point, 4 runs (44 atoms, 5×5×5 k-mesh): 30 to 41 s each on 16 vCPUs, summing to 2.4 min.", "Together these used 61 vCPU-minutes."]}}